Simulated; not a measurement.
{"subject": "A step of wet etching: the Si–N bond of Si(CH₂SiH₃)(OH)₂–NHSiH₃, attacked in water by OH⁻, with 3 further water molecules", "context": "The cluster is a free molecule that stands for one site of SiCN, with no lattice to hold it. The etchant is met in TMAH, KOH and ammonia baths. Clusters and etchants are crossed systematically, so this needn't be a workable etch, and one step's rate isn't a film's etch rate.", "cluster_smiles": "O[Si:1](O)(C[SiH3])[NH:2][SiH3]", "etchant_smiles": "[OH-:3]", "numbered_atoms": "1 is the centre, 2 leaves it, and 3 or an atom like it attacks. Protons on N, O, S and halogens are free to move, so the names are of the starting forms.", "total_charge": -1, "method": {"search": "A learned potential (OrbMol-v2), with a correction for the solvent that we fitted to DFT, searched at random for the complexes, intermediates and saddles, with protons passing directly or by way of the other molecules. It kept only paths on which the named etchant breaks the named bond, though a water may bind the centre too, and which leave the cluster's other bonds whole. So an attack by another of the molecules, on another bond or on a capping group may be faster. Most of that search ran on a quicker network that we taught to copy the potential, which then refined the lowest. All structures are closed shells, so no path by way of radicals, or of the solid's own electrons and holes, was searched.", "structures_and_vibrations": "B3LYP-D4 in PySCF, in a C-PCM continuum of water with SMD's radii (but at least 2 Å for metals), then converged the lowest candidates, followed each saddle downhill to both its ends by relaxations in short steps, and gave the vibrations, by differences of its forces. Its basis is def2-SVP on H to F, and def2-TZVP on heavier atoms without the main groups' f functions, with diffuse functions on N, chalcogens and halogens. Every structure, vibration and energy here is from DFT or beyond. ", "energies": "Final energies are single points by PySCF, in the def2-TZVPD basis with density fitting, in SMD's continuum of water at 25 °C, with SMD18's radii for Br and I and at least 2 Å for each metal. Elements past Kr have def2's scalar-relativistic core potentials, and there is no other relativity, no spin–orbit coupling and no counterpoise correction. The second continuum is C-PCM, with 1.2 times the van der Waals radii (1.32 Å for H, and at least 2.4 Å for metals) and no surface tensions. The values in a vacuum are on the same structures. There most ions with two or more negative charges don't bind their last electrons, which only the basis holds in. CCSD(T) is a composite estimate of its basis limit in a vacuum, with ωB97M-V's solvation energy added: Hartree–Fock in quadruple zeta, MP2's correlation extrapolated from triple and quadruple zeta (both by PySCF), and Psi4's DLPNO-CCSD(T) less its local MP2 in triple zeta, with its normal cut-offs, but for a tight one on pairs and looser ones on triples. The bases are jun-cc-pV(n+d)Z for H, B to F and Al to Cl, cc-pwCVnZ for the d block, and aug-cc-pwCVnZ less its highest diffuse shell for the heavier p block, with core potentials from Cu on. The d block's outer cores and the heavier p block's d shells are correlated, and other cores are frozen. On 14 small reactions of ours, the local approximation was 0.014 eV (0.6% of their mean size) from canonical CCSD(T) on average, and at most 0.04 eV (3%), and bound every complex a little too weakly.", "charges_and_bond_orders": "Charges, Wiberg's bond orders (both in intrinsic atomic orbitals) and frontier levels are ωB97M-V's in SMD. Atoms are numbered by their lines in that point's own structure, and angles are in degrees.", "free_energies": "A free energy adds to each method's energy the zero-point and thermal terms of a rigid rotor and harmonic oscillator, with Grimme's free-rotor entropy for soft modes, at 1 mol/L. Each state is the lowest arrangement that was found for it, with no symmetry number or entropy of conformers, so values are for one bond. Changes of conformer and of hydrogen bonds, the moves of protons away from an intermediate's centre or within the reactants' and products' complexes, and a metal's uptake of water are all taken to be fast.", "barriers_and_rates": "The barrier is the largest rise in free energy along the path, from the separate reactants, their complex, or any intermediate that is reached before that rise's top. B3LYP-D4, with estimated thermal terms, judges which minima off the path are so reached. But where such a minimum seemed deep enough to raise the barrier, and its way in lay within about 30 kJ/mol of that top, ωB97M-V at 25 °C settles it for all methods. Every method's barrier is along the path that is lowest by ωB97M-V, which needn't be its own lowest. Rates are Eyring's, with no tunnelling or recrossing. The continuum is that of pure water at 25 °C at every temperature, which is a rough stand-in for a hot or concentrated bath, and its own entropy is counted in the energy. Bringing molecules together costs a gas's entropy here, so a barrier from the separate reactants probably grows too fast with temperature, by roughly 15 kJ/mol in 100 K, and these rates give no reliable activation energy."}, "known_errors": "These calculations missed their check against measurements, in every method. On 31 measured rates of molecules in water, ωB97M-V's barriers are 13 kJ/mol (17%) off on average, which is over a hundredfold in rate. It orders 49 of 53 clearly different pairs of molecules' rates rightly, but its differences are about as far off as the measured ones are large. Against 19 etch rates of Si, Ge and their compounds, each taken as one site's barrier, it's 27 kJ/mol (30%) off, and orders only 16 of 21 clear pairs rightly, so it doesn't predict selectivities. Its 22 activation energies are 30 kJ/mol (51%) too low on average. No molecule tested an oxidation, fluoride's attack on Si, or any bond of Si or Ge but Si–O, and nothing tested HfO₂, ZrO₂, a low-k film or any III–V compound but AlN. For Si–N bonds, ωB97M-V's barriers are 38 kJ/mol (40%) too low on average against six etch rates of silicon nitride, and they wrongly make it faster than silica in dilute HF. Water's own path also runs in such a bath, so a barrier above water's doesn't mean that this etchant slows the step. In our own tests, three new searches in place of the one, with an earlier and less thorough way of following them up, moved 102 barriers by 4 kJ/mol (6%) on average, 13 of them by over 10, and by at most 26. Converging and vibrating the structures again in a triple-zeta basis on every atom moved 21 smaller cases' barriers by 1.2 kJ/mol (1.4%) on average, and by at most 4. The forces leave out the grid's response. Adding it, on a finer grid, moved 34 structures' free energies by 0.3 kJ/mol on average (0.4% of a typical barrier), and by at most 3.", "separate_reactants": {"about": "The zero of every level is the cluster alone at 1 mol/L, and the etchant together with its waters at 1 mol/L, each in the continuum.", "cluster": {"centre": "Si2", "centre's_charge": 1.8, "centre's_neighbours": [{"atoms": "Si2–N6", "group": "NH(Si), which leaves", "length_ang": 1.714, "bond_order": 0.77, "charge": -1.21, "hydrogen_bonds_accepted": 0}, {"atoms": "Si2–O1", "group": "OH", "length_ang": 1.656, "bond_order": 0.73, "charge": -0.91, "hydrogen_bonds_accepted": 0, "angle_from_the_leaving_atom": 102}, {"atoms": "Si2–O3", "group": "OH", "length_ang": 1.655, "bond_order": 0.76, "charge": -0.91, "hydrogen_bonds_accepted": 0, "angle_from_the_leaving_atom": 111}, {"atoms": "Si2–C4", "group": "CH₂(Si)", "length_ang": 1.851, "bond_order": 0.77, "charge": -1.14, "angle_from_the_leaving_atom": 115}], "highest_filled_eV": -9.756, "lowest_empty_eV": 0.785}, "etchant_with_its_waters": {"molecules": "OH⁻ + 3 H₂O", "highest_filled_eV": -9.85}}, "mechanism": "associative: the centre takes a new group, and the bond breaks afterwards", "lowest_path_found": [{"point": "the reactants' complex", "molecules": "Si₃CH₁₀NO₂⁻ + 4 H₂O", "free_energy_at_25_C_kJ_per_mol": {"ωB97M-V": -10.4, "PBE0-D3(BJ)": -11.6, "r²SCAN-D4": -14.5, "LC-ωPBE-D3(BJ)": -6.9, "ωB97M-V in C-PCM": -9.9}, "energy_without_thermal_terms_by_ωB97M-V_kJ_per_mol": -80.4, "centre": "Si2", "centre's_charge": 1.74, "centre's_neighbours": [{"atoms": "Si2–N6", "group": "NH(Si), which leaves", "length_ang": 1.741, "bond_order": 0.72, "charge": -1.2, "hydrogen_bonds_accepted": 0}, {"atoms": "Si2–O1", "group": "O", "length_ang": 1.608, "bond_order": 0.89, "charge": -1.03, "hydrogen_bonds_accepted": 3, "angle_from_the_leaving_atom": 108}, {"atoms": "Si2–O3", "group": "OH", "length_ang": 1.669, "bond_order": 0.73, "charge": -0.94, "hydrogen_bonds_accepted": 0, "angle_from_the_leaving_atom": 109}, {"atoms": "Si2–C4", "group": "CH₂(Si)", "length_ang": 1.87, "bond_order": 0.74, "charge": -1.12, "angle_from_the_leaving_atom": 110}]}, {"point": "saddle 1", "what": "Between the two ends of its descents, Si2–O8 forms.", "unstable_mode_per_cm": "151i", "that_mode_mostly_changes": ["Si2–O8"], "free_energy_at_25_C_kJ_per_mol": {"ωB97M-V": 52.7, "PBE0-D3(BJ)": 58.0, "r²SCAN-D4": 49.4, "LC-ωPBE-D3(BJ)": 60.7, "ωB97M-V in C-PCM": 45.7}, "energy_without_thermal_terms_by_ωB97M-V_kJ_per_mol": -25.4, "centre": "Si2", "centre's_charge": 1.74, "centre's_neighbours": [{"atoms": "Si2–N6", "group": "NH(Si), which leaves", "length_ang": 1.725, "bond_order": 0.76, "charge": -1.18, "hydrogen_bonds_accepted": 0}, {"atoms": "Si2–O1", "group": "OH", "length_ang": 1.703, "bond_order": 0.65, "charge": -0.93, "hydrogen_bonds_accepted": 0, "angle_from_the_leaving_atom": 94}, {"atoms": "Si2–O3", "group": "OH", "length_ang": 1.671, "bond_order": 0.72, "charge": -0.89, "hydrogen_bonds_accepted": 1, "angle_from_the_leaving_atom": 120}, {"atoms": "Si2–C4", "group": "CH₂(Si)", "length_ang": 1.87, "bond_order": 0.76, "charge": -1.11, "angle_from_the_leaving_atom": 119}, {"atoms": "Si2–O8", "group": "OH", "length_ang": 2.43, "bond_order": 0.19, "charge": -0.9, "hydrogen_bonds_accepted": 2, "angle_from_the_leaving_atom": 80}]}, {"point": "intermediate 1", "what": "an adduct", "molecules": "Si₃CH₁₂NO₃⁻ + 3 H₂O", "free_energy_at_25_C_kJ_per_mol": {"ωB97M-V": 27.5, "PBE0-D3(BJ)": 34.3, "r²SCAN-D4": 28.2, "LC-ωPBE-D3(BJ)": 35.5, "ωB97M-V in C-PCM": 24.7}, "energy_without_thermal_terms_by_ωB97M-V_kJ_per_mol": -59.6, "centre": "Si2", "centre's_charge": 1.72, "centre's_neighbours": [{"atoms": "Si2–N6", "group": "NH(Si), which leaves", "length_ang": 1.767, "bond_order": 0.7, "charge": -1.16, "hydrogen_bonds_accepted": 1}, {"atoms": "Si2–O1", "group": "OH", "length_ang": 1.805, "bond_order": 0.52, "charge": -0.9, "hydrogen_bonds_accepted": 1, "angle_from_the_leaving_atom": 88}, {"atoms": "Si2–O3", "group": "OH", "length_ang": 1.72, "bond_order": 0.65, "charge": -0.88, "hydrogen_bonds_accepted": 1, "angle_from_the_leaving_atom": 121}, {"atoms": "Si2–C4", "group": "CH₂(Si)", "length_ang": 1.902, "bond_order": 0.72, "charge": -1.1, "angle_from_the_leaving_atom": 123}, {"atoms": "Si2–O8", "group": "OH", "length_ang": 1.808, "bond_order": 0.52, "charge": -0.94, "hydrogen_bonds_accepted": 0, "angle_from_the_leaving_atom": 86}]}, {"point": "saddle 2", "what": "Between the two ends of its descents, Si2–N6 breaks and H23 moves from O8 to N6.", "unstable_mode_per_cm": "1094i", "that_mode_mostly_changes": ["N6–H23", "O8–H23"], "free_energy_at_25_C_kJ_per_mol": {"ωB97M-V": 62.9, "PBE0-D3(BJ)": 62.7, "r²SCAN-D4": 52.1, "LC-ωPBE-D3(BJ)": 67.2, "ωB97M-V in C-PCM": 61.3}, "energy_without_thermal_terms_by_ωB97M-V_kJ_per_mol": -17.6, "centre": "Si2", "centre's_charge": 1.73, "centre's_neighbours": [{"atoms": "Si2–N6", "group": "NH(Si), which leaves", "length_ang": 1.981, "bond_order": 0.46, "charge": -1.06, "hydrogen_bonds_accepted": 1}, {"atoms": "Si2–O1", "group": "OH", "length_ang": 1.687, "bond_order": 0.71, "charge": -0.93, "hydrogen_bonds_accepted": 0, "angle_from_the_leaving_atom": 91}, {"atoms": "Si2–O3", "group": "OH", "length_ang": 1.776, "bond_order": 0.57, "charge": -0.97, "hydrogen_bonds_accepted": 0, "angle_from_the_leaving_atom": 175}, {"atoms": "Si2–C4", "group": "CH₂(Si)", "length_ang": 1.894, "bond_order": 0.72, "charge": -1.1, "angle_from_the_leaving_atom": 92}, {"atoms": "Si2–O11", "group": "OH", "length_ang": 1.713, "bond_order": 0.65, "charge": -0.87, "hydrogen_bonds_accepted": 1, "angle_from_the_leaving_atom": 84}], "other_changing_bonds": [{"atoms": "N6–H23", "length_ang": 1.302, "bond_order": 0.43}, {"atoms": "O8–H23", "length_ang": 1.227, "bond_order": 0.42}]}, {"point": "the products' complex", "molecules": "Si₂CH₇O₃⁻ + SiH₅N + 3 H₂O", "free_energy_at_25_C_kJ_per_mol": {"ωB97M-V": -40.6, "PBE0-D3(BJ)": -39.7, "r²SCAN-D4": -46.2, "LC-ωPBE-D3(BJ)": -34.7, "ωB97M-V in C-PCM": -38.7}, "energy_without_thermal_terms_by_ωB97M-V_kJ_per_mol": -103.6, "centre": "Si2", "centre's_charge": 1.79, "centre's_neighbours": [{"atoms": "Si2–N6", "group": "NH₂(Si), which leaves", "length_ang": 3.769, "bond_order": 0, "charge": -1.01, "hydrogen_bonds_accepted": 1}, {"atoms": "Si2–O1", "group": "OH", "length_ang": 1.66, "bond_order": 0.73, "charge": -0.95, "hydrogen_bonds_accepted": 0}, {"atoms": "Si2–O3", "group": "OH", "length_ang": 1.673, "bond_order": 0.7, "charge": -0.93, "hydrogen_bonds_accepted": 0}, {"atoms": "Si2–C4", "group": "CH₂(Si)", "length_ang": 1.868, "bond_order": 0.72, "charge": -1.14}, {"atoms": "Si2–O10", "group": "O", "length_ang": 1.601, "bond_order": 0.91, "charge": -1.04, "hydrogen_bonds_accepted": 3}], "imaginary_modes_counted_as_real_per_cm": ["15i"]}], "barrier": {"at_25_C_kJ_per_mol": {"ωB97M-V": 73.3, "PBE0-D3(BJ)": 74.3, "r²SCAN-D4": 66.7, "LC-ωPBE-D3(BJ)": 74.0, "ωB97M-V in C-PCM": 71.2}, "range_over_the_methods_kJ_per_mol": 7.6, "that_range_as_percent_of_ωB97M-V's_barrier": 10, "by_ωB97M-V_it_runs": "from the reactants' complex to saddle 2", "its_parts_by_ωB97M-V_kJ_per_mol": {"energy_in_a_vacuum": 53.5, "the_continuum": 9.3, "zero_point_energy": -0.3, "thermal_enthalpy": -8.0, "minus_T_times_entropy": 18.8}, "the_same_rise_by_the_structures'_B3LYP-D4_kJ_per_mol": 90.1}, "rates": [{"celsius": 25, "barrier_by_ωB97M-V_kJ_per_mol": 73.3, "log10_of_the_rate_per_second_with_1_mol_per_L_of_etchant": {"ωB97M-V": -0.1, "PBE0-D3(BJ)": -0.2, "r²SCAN-D4": 1.1, "LC-ωPBE-D3(BJ)": -0.2, "ωB97M-V in C-PCM": 0.3}, "log10_of_the_dilute_rate_constant_from_the_separate_reactants_by_ωB97M-V_L_per_mol_s": 1.8}, {"celsius": 80, "barrier_by_ωB97M-V_kJ_per_mol": 75.9, "log10_of_the_rate_per_second_with_1_mol_per_L_of_etchant": {"ωB97M-V": 1.6, "PBE0-D3(BJ)": 1.5, "r²SCAN-D4": 2.6, "LC-ωPBE-D3(BJ)": 1.0, "ωB97M-V in C-PCM": 1.9}}], "another_path": {"mechanism": "associative: the centre takes a new group, and the bond breaks afterwards", "points": ["the reactants' complex", "saddle 1", "intermediate 1", {"point": "saddle 3", "what": "Between the two ends of its descents, H23 moves from O8 to N6.", "unstable_mode_per_cm": "1072i", "that_mode_mostly_changes": ["O8–H23", "N6–H23"], "free_energy_at_25_C_kJ_per_mol": {"ωB97M-V": 65.6, "PBE0-D3(BJ)": 65.8, "r²SCAN-D4": 56.1, "LC-ωPBE-D3(BJ)": 69.2, "ωB97M-V in C-PCM": 65.0}, "energy_without_thermal_terms_by_ωB97M-V_kJ_per_mol": -16.8, "centre": "Si2", "centre's_charge": 1.73, "centre's_neighbours": [{"atoms": "Si2–N6", "group": "NH₂(Si), which leaves", "length_ang": 1.955, "bond_order": 0.47, "charge": -1.04, "hydrogen_bonds_accepted": 0}, {"atoms": "Si2–O1", "group": "OH", "length_ang": 1.706, "bond_order": 0.67, "charge": -0.88, "hydrogen_bonds_accepted": 1, "angle_from_the_leaving_atom": 87}, {"atoms": "Si2–O3", "group": "OH", "length_ang": 1.78, "bond_order": 0.58, "charge": -0.96, "hydrogen_bonds_accepted": 0, "angle_from_the_leaving_atom": 175}, {"atoms": "Si2–C4", "group": "CH₂(Si)", "length_ang": 1.89, "bond_order": 0.73, "charge": -1.1, "angle_from_the_leaving_atom": 93}, {"atoms": "Si2–O11", "group": "OH", "length_ang": 1.708, "bond_order": 0.66, "charge": -0.87, "hydrogen_bonds_accepted": 1, "angle_from_the_leaving_atom": 85}], "other_changing_bonds": [{"atoms": "N6–H23", "length_ang": 1.272, "bond_order": 0.46}, {"atoms": "O8–H23", "length_ang": 1.26, "bond_order": 0.4}]}, {"point": "intermediate 2", "what": "an adduct", "molecules": "Si₃CH₁₃NO₃ + OH⁻ + 2 H₂O", "free_energy_at_25_C_kJ_per_mol": {"ωB97M-V": 56.8, "PBE0-D3(BJ)": 61.3, "r²SCAN-D4": 53.8, "LC-ωPBE-D3(BJ)": 61.6, "ωB97M-V in C-PCM": 60.8}, "energy_without_thermal_terms_by_ωB97M-V_kJ_per_mol": -30.6, "centre": "Si2", "centre's_charge": 1.75, "centre's_neighbours": [{"atoms": "Si2–N6", "group": "NH₂(Si), which leaves", "length_ang": 2.066, "bond_order": 0.38, "charge": -0.95, "hydrogen_bonds_accepted": 0}, {"atoms": "Si2–O1", "group": "OH", "length_ang": 1.693, "bond_order": 0.68, "charge": -0.87, "hydrogen_bonds_accepted": 1, "angle_from_the_leaving_atom": 83}, {"atoms": "Si2–O3", "group": "OH", "length_ang": 1.748, "bond_order": 0.61, "charge": -0.95, "hydrogen_bonds_accepted": 0, "angle_from_the_leaving_atom": 172}, {"atoms": "Si2–C4", "group": "CH₂(Si)", "length_ang": 1.882, "bond_order": 0.74, "charge": -1.11, "angle_from_the_leaving_atom": 90}, {"atoms": "Si2–O11", "group": "OH", "length_ang": 1.688, "bond_order": 0.68, "charge": -0.89, "hydrogen_bonds_accepted": 1, "angle_from_the_leaving_atom": 84}]}, {"point": "saddle 4", "what": "Between the two ends of its descents, Si2–N6 breaks.", "unstable_mode_per_cm": "140i", "that_mode_mostly_changes": ["Si2–N6"], "free_energy_at_25_C_kJ_per_mol": {"ωB97M-V": 54.2, "PBE0-D3(BJ)": 62.3, "r²SCAN-D4": 53.9, "LC-ωPBE-D3(BJ)": 63.7, "ωB97M-V in C-PCM": 59.6}, "energy_without_thermal_terms_by_ωB97M-V_kJ_per_mol": -25.1, "note": "By ωB97M-V, with the thermal terms, it lies under a neighbouring minimum, and so is no barrier from that side.", "centre": "Si2", "centre's_charge": 1.79, "centre's_neighbours": [{"atoms": "Si2–N6", "group": "NH₂(Si), which leaves", "length_ang": 2.496, "bond_order": 0.18, "charge": -0.98, "hydrogen_bonds_accepted": 0}, {"atoms": "Si2–O1", "group": "OH", "length_ang": 1.672, "bond_order": 0.7, "charge": -0.88, "hydrogen_bonds_accepted": 1, "angle_from_the_leaving_atom": 78}, {"atoms": "Si2–O3", "group": "OH", "length_ang": 1.695, "bond_order": 0.69, "charge": -0.93, "hydrogen_bonds_accepted": 0, "angle_from_the_leaving_atom": 178}, {"atoms": "Si2–C4", "group": "CH₂(Si)", "length_ang": 1.859, "bond_order": 0.78, "charge": -1.11, "angle_from_the_leaving_atom": 84}, {"atoms": "Si2–O11", "group": "OH", "length_ang": 1.671, "bond_order": 0.71, "charge": -0.87, "hydrogen_bonds_accepted": 1, "angle_from_the_leaving_atom": 77}]}, "the products' complex"], "barrier_at_25_C_kJ_per_mol": {"ωB97M-V": 76.0, "PBE0-D3(BJ)": 77.4, "r²SCAN-D4": 70.6, "LC-ωPBE-D3(BJ)": 76.0, "ωB97M-V in C-PCM": 74.8}}, "net_reaction": {"about": "That bond's reaction with the neutral reagent, between separate molecules in the continuum with no explicit water, each at 1 mol/L but for water, which is pure. Against eight measured equilibria, ωB97M-V's net reactions are 28 kJ/mol (109%) too favourable for the four in which HF replaces a borate's OH, and 6 (47%) off on average for the rest.", "smiles": "O + O[Si](O)(C[SiH3])N[SiH3] >> N[SiH3] + O[Si](O)(O)C[SiH3]", "free_energy_at_25_C_kJ_per_mol": {"ωB97M-V": -37.4, "PBE0-D3(BJ)": -34.0, "r²SCAN-D4": -40.1, "LC-ωPBE-D3(BJ)": -32.0, "CCSD(T)": -36.2, "ωB97M-V in C-PCM": -41.6}, "energy_without_thermal_terms_by_ωB97M-V_kJ_per_mol": -22.0}, "starts_in_the_search": 9645, "series": ["Si(OH)₂R–NHSiH₃, in which what changes is the group R on the centre", "Si(CH₂SiH₃)(OH)₂–NHSiH₃ with each etchant"], "structures_ang": {"the separate cluster": ["O 1.724 0.617 -0.516", "Si 0.727 -0.699 -0.399", "O 1.477 -2.098 -0.866", "C -0.741 -0.536 -1.515", "Si -1.819 0.973 -1.259", "N 0.370 -0.731 1.277", "Si 0.544 0.531 2.450", "H 1.904 0.996 -1.389", "H 2.237 -2.396 -0.343", "H -1.373 -1.432 -1.381", "H -0.397 -0.545 -2.565", "H -2.964 0.970 -2.208", "H -1.047 2.224 -1.479", "H -2.369 1.009 0.122", "H -0.027 -1.601 1.632", "H 0.018 1.818 1.931", "H -0.223 0.139 3.658", "H 1.958 0.762 2.850"], "the reactants' complex": ["O 0.623 -0.561 -0.252", "Si -0.447 0.557 -0.687", "O -1.173 0.217 -2.151", "C 0.299 2.254 -0.934", "Si 1.498 2.808 0.386", "N -1.678 0.619 0.542", "Si -1.781 -0.297 1.994", "O -0.123 -3.048 -0.509", "O 2.904 -0.555 -1.615", "O -2.243 -2.355 -2.075", "O 2.119 -0.750 1.927", "H 0.185 -2.091 -0.376", "H -1.622 -0.661 -2.186", "H -0.521 2.992 -0.992", "H 0.825 2.285 -1.904", "H 2.778 2.057 0.298", "H 0.945 2.610 1.752", "H 1.827 4.254 0.251", "H -2.451 1.265 0.379", "H -1.803 -1.766 1.760", "H -0.649 -0.040 2.927", "H -3.040 0.079 2.690", "H -0.418 -3.339 0.367", "H 2.038 -0.555 -1.110", "H 3.384 0.210 -1.264", "H -3.047 -2.371 -1.534", "H -1.527 -2.701 -1.481", "H 1.568 -0.473 2.673", "H 1.527 -0.643 1.125"], "saddle 1": ["O 2.499 0.622 -0.162", "Si 0.961 -0.032 0.163", "O 1.097 -1.448 -0.713", "C 0.984 -0.267 2.018", "Si 0.322 1.202 2.961", "N 0.105 1.307 -0.508", "Si 0.744 2.719 -1.259", "O -1.327 -0.827 0.373", "O -2.549 -0.463 -1.864", "O -0.203 -1.110 -3.226", "O -0.771 -3.292 0.264", "H 3.251 0.056 0.058", "H 0.499 -2.182 -0.446", "H 2.030 -0.422 2.336", "H 0.411 -1.158 2.320", "H -1.121 1.424 2.681", "H 0.461 1.011 4.432", "H 1.053 2.448 2.609", "H -0.907 1.221 -0.497", "H 1.545 2.442 -2.482", "H -0.414 3.561 -1.663", "H 1.601 3.532 -0.356", "H -1.761 -0.475 1.162", "H -3.236 -1.141 -1.935", "H -2.119 -0.604 -0.942", "H 0.361 -1.230 -2.433", "H -1.079 -0.882 -2.836", "H -1.315 -3.685 -0.434", "H -1.125 -2.328 0.379"], "intermediate 1": ["O 1.435 0.777 -0.017", "Si -0.311 0.563 -0.423", "O -0.684 1.857 0.646", "C -0.035 1.049 -2.241", "Si 0.643 -0.319 -3.308", "N -0.180 -1.098 0.164", "Si -1.356 -2.324 -0.159", "O -2.074 0.218 -0.636", "O 2.585 0.302 2.319", "O -0.784 -0.774 3.060", "O 0.383 1.834 3.175", "H 1.761 1.658 -0.245", "H -1.642 1.989 0.696", "H -0.962 1.408 -2.720", "H 0.694 1.877 -2.291", "H 1.890 -0.904 -2.745", "H -0.334 -1.428 -3.472", "H 0.976 0.163 -4.680", "H 0.760 -1.434 0.366", "H -0.690 -3.617 0.195", "H -2.567 -2.248 0.697", "H -1.793 -2.463 -1.570", "H -2.450 0.555 -1.459", "H 2.375 -0.605 2.585", "H 2.149 0.417 1.421", "H -0.443 0.124 3.260", "H -0.593 -0.875 2.101", "H 0.007 1.920 2.263", "H 1.240 1.380 3.019"], "saddle 2": ["O -1.055 -1.329 -0.600", "Si 0.225 -0.359 -1.113", "O 0.266 -1.217 -2.668", "C -0.191 1.275 -1.977", "Si -2.027 1.595 -2.048", "N 0.309 0.516 0.661", "Si 1.729 1.480 1.020", "O 0.081 -1.128 2.569", "O 2.069 -2.565 1.397", "O -2.463 -1.212 1.895", "O 1.848 -0.790 -0.774", "H -1.468 -1.180 0.272", "H 0.157 -2.173 -2.570", "H 0.269 2.144 -1.482", "H 0.175 1.258 -3.017", "H -2.621 1.629 -0.682", "H -2.745 0.552 -2.826", "H -2.336 2.907 -2.685", "H -0.533 1.089 0.780", "H 2.761 0.645 1.676", "H 1.348 2.562 1.970", "H 2.326 2.131 -0.173", "H 0.212 -0.328 1.648", "H 2.091 -1.993 0.599", "H 1.365 -2.126 1.940", "H 0.321 -0.662 3.384", "H -2.833 -0.330 2.047", "H 2.264 -1.210 -1.541", "H -1.545 -1.181 2.299"], "the products' complex": ["O -1.488 1.556 -0.650", "Si 0.104 1.334 -0.235", "O 0.864 2.745 -0.716", "C 0.298 1.336 1.623", "Si 2.041 1.313 2.296", "N -2.893 -0.837 -0.948", "Si -3.041 -1.644 0.585", "O -0.467 -1.498 -2.689", "O 1.207 -2.175 0.500", "O 0.727 0.024 -0.913", "O 3.296 0.078 -1.565", "H -2.038 0.729 -0.743", "H 0.879 2.924 -1.668", "H -0.217 2.218 2.044", "H -0.227 0.446 2.014", "H 2.776 2.556 1.943", "H 2.821 0.163 1.763", "H 2.050 1.200 3.781", "H -3.767 -0.669 -1.451", "H -3.425 -3.080 0.500", "H -4.078 -0.933 1.371", "H -1.734 -1.558 1.278", "H -0.012 -0.877 -2.040", "H -0.545 -0.991 -3.510", "H 1.961 -1.957 1.067", "H 1.020 -1.329 -0.002", "H -2.201 -1.218 -1.606", "H 2.326 0.071 -1.311", "H 3.765 0.075 -0.718"], "saddle 3": ["O -0.983 -1.309 -0.409", "Si 0.285 -0.334 -1.002", "O 0.418 -1.290 -2.497", "C -0.213 1.206 -1.977", "Si -2.062 1.422 -2.099", "N 0.213 0.596 0.716", "Si 1.532 1.689 1.112", "O 0.018 -0.950 2.712", "O 2.109 -2.324 1.686", "O -2.548 -1.162 1.882", "O 1.912 -0.643 -0.584", "H -1.298 -1.938 -1.074", "H 0.618 -2.227 -2.355", "H 0.190 2.128 -1.529", "H 0.176 1.147 -3.007", "H -2.679 1.556 -0.751", "H -2.708 0.266 -2.777", "H -2.426 2.644 -2.869", "H -0.680 1.097 0.769", "H 1.007 2.760 2.001", "H 2.129 2.343 -0.077", "H 2.589 0.959 1.847", "H 0.125 -0.192 1.711", "H 2.155 -1.791 0.864", "H 1.357 -1.888 2.170", "H 0.247 -0.421 3.489", "H -2.190 -1.198 0.968", "H 2.407 -1.051 -1.309", "H -1.698 -1.092 2.388"], "intermediate 2": ["O -1.990 -0.570 0.069", "Si -0.608 -0.463 -0.904", "O -1.178 -1.586 -2.115", "C -0.380 1.019 -2.042", "Si 1.317 1.086 -2.823", "N 0.107 0.646 0.686", "Si -0.981 1.851 1.423", "O 0.890 -0.912 2.929", "O -1.491 -1.946 2.554", "O 2.873 -1.302 1.256", "O 0.735 -1.437 -0.594", "H -2.695 -1.095 -0.337", "H -1.870 -1.243 -2.697", "H -1.112 0.965 -2.865", "H -0.543 1.981 -1.533", "H 1.617 -0.153 -3.587", "H 2.372 1.250 -1.786", "H 1.436 2.234 -3.763", "H 0.407 0.001 1.469", "H -1.846 2.463 0.394", "H -0.149 2.914 2.040", "H -1.785 1.190 2.468", "H 0.980 1.089 0.380", "H -1.755 -1.499 1.726", "H -0.580 -1.548 2.751", "H 0.961 -0.256 3.637", "H 2.196 -1.135 1.987", "H 0.782 -2.195 -1.196", "H 2.290 -1.353 0.473"], "saddle 4": ["O -0.888 -1.353 -0.531", "Si 0.296 -0.498 -1.344", "O 0.422 -1.398 -2.775", "C -0.202 1.136 -2.078", "Si -2.044 1.471 -2.074", "N 0.145 0.744 0.815", "Si 1.509 1.777 1.180", "O -0.043 -1.188 3.121", "O 1.964 -2.170 1.764", "O -2.359 -1.248 1.914", "O 1.829 -0.683 -0.706", "H -1.254 -2.089 -1.046", "H 0.633 -2.339 -2.682", "H 0.297 1.980 -1.580", "H 0.129 1.144 -3.131", "H -2.563 1.595 -0.687", "H -2.790 0.378 -2.750", "H -2.349 2.741 -2.787", "H -0.747 1.242 0.768", "H 1.157 2.841 2.161", "H 1.985 2.454 -0.050", "H 2.592 0.952 1.756", "H 0.034 0.017 1.546", "H 1.950 -1.661 0.931", "H 1.211 -1.770 2.316", "H 0.147 -0.517 3.792", "H -2.005 -1.240 1.003", "H 2.451 -1.115 -1.312", "H -1.508 -1.203 2.463"]}, "run_times": ["search by a learned potential (OrbMol-v2) plus a model of solvation (29 atoms): 681 s on 32 vCPUs (Intel Xeon).", "convergence of saddles, with the descents to their ends, by B3LYP-D4 in C-PCM water, in PySCF, 4 runs (29 atoms): 637 to 829 s each on 8 vCPUs (AMD EPYC).", "relaxation of the lowest candidates by B3LYP-D4 in C-PCM water, in PySCF, 5 runs (18 to 29 atoms): 223 to 485 s each on 8 vCPUs (AMD EPYC).", "vibrations by B3LYP-D4 in C-PCM water, in PySCF, 8 runs (29 atoms): 455 to 598 s each on 32 vCPUs (AMD EPYC, Intel Xeon).", "def2-TZVPD single points in PySCF, in four functionals in SMD water, and in ωB97M-V also in C-PCM and a vacuum, 13 runs (3 to 29 atoms): 18 to 1,198 s each on 4 vCPUs (AMD EPYC, Intel Xeon).", "search by a learned potential (OrbMol-v2) plus a model of solvation, 3 runs (11 to 18 atoms): 36 to 298 s each on 16 vCPUs (AMD EPYC).", "vibrations by B3LYP-D4 in C-PCM water, in PySCF (18 atoms): 230 s on 16 vCPUs (Intel Xeon).", "relaxation of the lowest candidates by B3LYP-D4 in C-PCM water, in PySCF, 4 runs (3 to 14 atoms): 17 to 429 s each on 4 vCPUs (AMD EPYC).", "vibrations by B3LYP-D4 in C-PCM water, in PySCF, 4 runs (3 to 14 atoms): 7 to 440 s each on 4 vCPUs (AMD EPYC).", "search by a learned potential (OrbMol-v2) plus a model of solvation, 2 runs (3 to 7 atoms): 10 to 22 s each on 4 vCPUs (AMD EPYC)."]}